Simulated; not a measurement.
{"formula": "BaLaGaO4", "space_group": "P2_12_12_1", "property": "piezoelectric response", "method": {"name": "r²SCAN, from the Berry phases and stresses of strained cells, the Born charges and the vibrations at Γ, at 0 K", "program": "dft", "known_error": "In our tests of r²SCAN on three crystals like wurtzite, d₃₃ was 2 to 20% from the measured one, and a soft crystal's coefficients, or those whose electrons' and atoms' parts largely cancel, can be much further off."}, "notes": ["The coefficients are the independent ones of one domain, in Voigt's notation, with x along a and y in the plane of a and b. e is for a held strain, and d for a free crystal.", "The remaining notes are on the crystal's structure and ground state.", "The gap in r²SCAN is typically 20 to 30% too narrow, by our tests."], "caution": "Some of these results are doubtful; see the notes after them.", "structure": {"cell": {"a": 5.913, "b": 7.264, "c": 10.011}, "sites": [["Ba", "4a", 0.0096, 0.0812, 0.4206], ["La", "4a", 0.0146, 0.2469, 0.7997], ["Ga", "4a", 0.0143, 0.5317, 0.4158], ["O", "4a", 0.0016, 0.4007, 0.5746], ["O", "4a", 0.1474, 0.7516, 0.4633], ["O", "4a", 0.2416, 0.4421, 0.3044], ["O", "4a", 0.2456, 0.9879, 0.1808]], "relaxed_in": "r²SCAN", "starting_structure": "a measured one from the Crystallography Open Database"}, "values": {"largest_longitudinal_e_C_per_m2": 0.01, "largest_longitudinal_d_pC_per_N": 0.3, "largest_shear_d_pC_per_N": 2.6, "size_of_hydrostatic_d_pC_per_N": 0.0, "largest_longitudinal_g_mV_m_per_N": 1.5, "largest_thickness_coupling_k2_percent": 0.0, "largest_shear_thickness_coupling_k2_percent": 0.0, "largest_clamped_film_e31f_C_per_m2": 0.09, "largest_harvesting_figure_GPa": 0.0, "e_C_per_m2": {"e14": 0.0, "e25": -0.07, "e36": 0.09}, "d_pC_per_N": {"d14": 0.0, "d25": -1.1, "d36": 2.6}, "elastic_constants_GPa": {"C11": 196, "C12": 54.7, "C13": 75.7, "C22": 156, "C23": 82.5, "C33": 197, "C44": 48.9, "C55": 59.9, "C66": 32.6}}, "ground_state": {"method": "r²SCAN", "program": "dft", "energy_above_hull_meV_per_atom": 0, "magnetic_order": "none"}, "notes_on_the_results": {"notes": ["The longitudinal e is largest in size along (x, y, z) = (0.58, 0.58, 0.58), at +0.01 C/m². Of that, +0.02 comes from the electrons with the atoms held, and −0.01 from the atoms' shifts.", "A plate's most nearly longitudinal thickness vibration has a coupling k² of under 0.1%, however the plate is cut. A shear thickness vibration's k² is under 0.1% in any cut.", "In a film that its substrate holds in the plane, the transverse coefficient e₃₁,f, which is the charge on its faces for a stretch in the plane, is up to 0.09 C/m² in size, with the film's normal along c. With that normal, e₃₁,f is −0.09 C/m² for a stretch along (x, y, z) = (0.71, −0.71, 0.00), against +0.09 for one across that. Of the −0.09, −0.03 comes from the electrons with the atoms held, and −0.06 from the atoms' shifts, to which the vibration at 622 cm⁻¹ (87% O and 13% Ga, by kinetic energy) gives −0.12. The harvesting figure e₃₁,f²/ε is under 0.1 GPa.", "In size, the largest longitudinal d is 0.3 pC/N, along (x, y, z) = (0.58, 0.58, 0.58). The largest voltage coefficient g of a plate with electrodes on its faces, which is d over the free crystal's permittivity, both along its normal, is 1.5 mV m/N, along (x, y, z) = (0.57, 0.57, 0.59). The largest shear coefficient of any cut is 2.6 pC/N in size, with the field along c, and the shear in the plane normal to the field. The crystal isn't polar, so an equal pressure on all sides gives no polarisation.", "No total e here reaches 0.1 C/m², and two programs' values can differ by 0.02 C/m², so e and the figures that follow from it are rough."]}, "run_times": {"this_property": ["r²SCAN DFPT Γ-point phonons, permittivity and Born charges with their ground state (28 atoms, 24 k-points, further k-points of its own for the field's response): 3.9 min on 16 vCPUs (Intel Xeon).", "r²SCAN single point with Berry-phase polarisation (28 atoms, 60 k-points): 2.9 min on 4 vCPUs (AMD EPYC).", "r²SCAN single point with Berry-phase polarisation, 6 runs (28 atoms, 60 k-points): 52 s to 1.7 min each on 16 vCPUs (AMD EPYC), summing to 8.3 min.", "Together these used 3.5 vCPU-hours."]}}